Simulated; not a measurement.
{"material": "Al0.67Sc0.33N with Be on 4.17% of the cation sites and O on 4.17% of the anion sites, stress-free", "series": ["Wurtzites with 2 Be on cation sites and 2 O on anion sites, in a cell of 48 formula units, stress-free: the host changes", "Al0.67Sc0.33N with 2 X on cation sites and 2 O on anion sites, in a cell of 48 formula units, stress-free: the element X changes", "Al0.67Sc0.33N with n Be on cation sites and n O on anion sites, in a cell of 48 formula units, stress-free: the number n changes"], "method": "Plane-wave PAW DFT in our DFT code, with static nuclei, in a neutral periodic cell of 48 formula units, Al30Sc16Be2N46O2. Structures were searched with the learned potential PET-MAD, which also proposed the steps, and relaxed on r²SCAN+rVV10's forces at the k-point (¼, ¼, ¼). Values in r²SCAN, PBEsol and LDA are each relaxed again in that functional, on its own lattice, and HSE06's are single points on the r²SCAN+rVV10 structures. Energies, gaps and charges are taken on four k-points that include Γ, after a search for lower electronic states, which also tries spin in the main method, and in the others if the gap is narrow. A gap is between the last filled and the first empty level there, a defect's included. The smooth cutoff is centred at 570 eV, or 510 eV in HSE06. The cell's size and c/a are free, and it keeps its hexagonal shape. The cations are in one fixed quasi-random arrangement. Coordinations are Hoppe's effective ones, with their weighted bond lengths. The dopants' and vacancies' sites aren't searched again in the reversed state, so it can differ in energy. Uniform reversal is a climbing elastic band on which the columns of atoms along c are held in step. The atoms are otherwise free. A barrier is its top over the starting state. That top wasn't tested for a second unstable direction, so a lower way may lie beside it. The polarisation is half the charge that a reversal moves along c, by Berry phases. Those phases, and the images' and the reversed state's energies, are at (¼, ¼, ¼). The steepest slope is the field along c at which the band's own path would run downhill throughout. Nothing is relaxed in a field, so it only estimates the intrinsic coercive field. Real films switch by nuclei and moving walls, at lower fields. The free path holds no atoms, and its barrier depends on the cell's size. It was searched with PET-MAD, on which its way between the saddles rests. The other methods have only the saddle that is highest in the main one.", "known_errors": ["The checks against measurements give mean differences, for r²SCAN+rVV10 unless another method is named. Our marks were set beforehand. A value's is in brackets, and changes between compositions or stresses have to be within 50% of their size, with 80% going the right way.", "The polarisation, against the remanent one of AlScN, AlBN, AlYN, AlGdN, GaScN and ZnMgO films: 7% off on 15 values (mark 10%); the changes are 37% off; 6 of 6 go the right way. This met our marks.", "The steepest slope of a uniform reversal's energy against its polarisation, in stress-free cells, against alloy films' coercive fields: 4.0 times as large on 9 values (mark 50%). This missed our marks. In clamped AlScN it's 6 times. Films switch by nuclei and moving walls.", "That slope's relative changes, against those of coercive fields: the changes are 39% off; 12 of 14 go the right way. This met our marks.", "Barriers have no measured values. Other dopants weren't checked, nor the effects of vacancies.", "VASP's r²SCAN+rVV10 differs by 1% on 6 barriers (of 228 meV per formula unit on average).", "In undoped crystals, on 24 barriers (of 409 meV per formula unit on average), the differences from the RPA are 3% for r²SCAN+rVV10, 4% for r²SCAN, 8% for PBEsol, 4% for LDA and 2% for HSE06.", "The free path is searched twice, the second time harder, and the lower sound one is kept. ", "Our DFT code warns that the Berry phases' mesh is coarse, but 2×2×4 k-points changed 7 polarisations by 0.2% at most.", "Another quasi-random arrangement of the dopants changed 12 uniform barriers by 4% on average, and 19 meV per formula unit at most."], "starting_state": {"r²SCAN+rVV10": {"a_A": 3.262, "c_A": 4.965, "c_over_a": 1.522, "mean_u": 0.3944, "least_and_most_buckling_of_a_column_A": [0.32, 0.72], "volume_per_cation_site_A3": 22.88, "by_element": {"Al": {"coordination": 4.0, "bond_A": 1.902, "bader_charge_e": 2.5}, "Sc": {"coordination": 4.0, "bond_A": 2.072, "bader_charge_e": 1.89}, "Be": {"coordination": 2.9, "bond_A": 1.72, "bader_charge_e": 1.73}, "N": {"coordination": 3.7, "bond_A": 1.931, "bader_charge_e": -2.29}, "O": {"coordination": 3.1, "bond_A": 1.926, "bader_charge_e": -1.58}}}, "gap_eV": {"r²SCAN+rVV10": 3.65, "HSE06": 4.55}}, "uniform_reversal": {"by the layered hexagonal structure": {"motion": "Each buckled layer flattens, and buckles the other way.", "barrier_meV_per_formula_unit": {"r²SCAN+rVV10": 91.3, "r²SCAN": 101.1, "PBEsol": 59.8, "LDA": 52.2, "HSE06": 90.9}, "polarisation_uC_per_cm2": {"r²SCAN+rVV10": 108.8, "r²SCAN": 109.6, "PBEsol": 106.6, "LDA": 106.5}, "steepest_slope_as_a_field_there_and_back_MV_per_cm": {"r²SCAN+rVV10": [12.0, 13.1], "r²SCAN": [13.3, 14.3], "PBEsol": [8.6, 9.3], "LDA": [7.8, 8.6]}, "reversed_state's_energy_meV_per_formula_unit": {"r²SCAN+rVV10": 1.8, "PBEsol": 2.1, "LDA": 2.2}, "r²SCAN+rVV10": {"anions'_mean_travel_against_the_cations_A": 1.052, "effective_charge_of_an_anion_over_that_travel_e": -2.95, "images": {"charge_switched_uC_per_cm2": [0.0, 7.6, 17.8, 31.9, 51.4, 77.3, 104.9, 135.0, 163.5, 184.6, 199.6, 210.1, 217.6], "energy_meV_per_formula_unit": [0.0, 5.8, 21.8, 45.7, 70.5, 85.7, 88.6, 90.8, 79.8, 52.8, 25.5, 7.7, 1.8], "largest_force_left_eV_per_A": 0.05}}, "top": {"r²SCAN+rVV10": {"a_A": 3.406, "c_A": 4.34, "c_over_a": 1.274, "mean_u": 0.5238, "least_and_most_buckling_of_a_column_A": [-0.16, -0.06], "volume_per_cation_site_A3": 21.8, "by_element": {"Al": {"coordination": 4.3, "bond_A": 1.954, "bader_charge_e": 2.51}, "Sc": {"coordination": 4.7, "bond_A": 2.103, "bader_charge_e": 1.88}, "Be": {"coordination": 2.6, "bond_A": 1.749, "bader_charge_e": 1.74}, "N": {"coordination": 4.3, "bond_A": 1.985, "bader_charge_e": -2.3}, "O": {"coordination": 3.6, "bond_A": 1.999, "bader_charge_e": -1.66}}}, "gap_eV": {"r²SCAN+rVV10": 2.04, "HSE06": 2.87}}}}, "lowest_free_path_found": {"search": "PET-MAD relaxed 10 paths, towards 1 reversed state. The one that was kept, by its r²SCAN+rVV10 top, began as the route by the layered hexagonal structure, taken by single columns. It has 18 high summits in PET-MAD, of which r²SCAN+rVV10 refined 1.", "barrier_meV_per_formula_unit": {"r²SCAN+rVV10": 57.5, "r²SCAN": 54.6, "PBEsol": 55.0, "LDA": 55.2, "HSE06": 53.1}, "r²SCAN+rVV10": {"barrier_eV_per_cell": 2.76, "barrier_over_the_lowest_uniform_one": 0.63, "columns_at_the_top": {"under a fifth of the way": 9, "on their way": 1, "over four fifths of the way": 14}}, "top": {"r²SCAN+rVV10": {"a_A": 3.278, "c_A": 4.979, "c_over_a": 1.519, "mean_u": 0.5225, "least_and_most_buckling_of_a_column_A": [-0.75, 0.64], "volume_per_cation_site_A3": 23.17, "by_element": {"Al": {"coordination": 3.9, "bond_A": 1.893, "bader_charge_e": 2.5}, "Sc": {"coordination": 4.1, "bond_A": 2.084}, "Be": {"coordination": 3.0, "bond_A": 1.701, "bader_charge_e": 1.73}, "N": {"coordination": 3.6, "bond_A": 1.925, "bader_charge_e": -2.29}, "O": {"coordination": 2.9, "bond_A": 1.877, "bader_charge_e": -1.65}}}, "gap_eV": {"r²SCAN+rVV10": 3.31, "HSE06": 4.18}}}, "changes": {"from": "AlN with Sc on 33.3% of the cation sites, stress-free", "the barrier to uniform reversal by the layered hexagonal structure, in meV per formula unit": {"r²SCAN+rVV10": 9.5, "r²SCAN": 9.9, "PBEsol": 7.1, "LDA": 6.2, "HSE06": 10.6, "methods_agree_on_the_sign": "yes"}, "the barrier on the lowest free path found, in meV per formula unit": {"r²SCAN+rVV10": -2.5, "r²SCAN": -3.5, "HSE06": -3.8, "methods_agree_on_the_sign": "too close to tell"}, "the polarisation that reverses by the layered hexagonal structure, in μC/cm²": {"r²SCAN+rVV10": -1.7, "r²SCAN": -1.7, "PBEsol": -1.8, "LDA": -2.1, "methods_agree_on_the_sign": "yes"}}, "r²SCAN+rVV10_structure_at_the_top_by_the_layered_hexagonal_structure": {"cell_A": [[10.218, 0.0, 0.0], [0.0, 11.798, 0.0], [0.0, 0.0, 8.68]], "fractional_positions": {"Al": "0.9981 0.0080 0.9653; 0.1600 0.2488 0.9638; 0.9973 0.1618 0.2166; 0.9944 0.0056 0.4690; 0.1564 0.2469 0.4704; 0.9955 0.1633 0.7186; 0.1551 0.4129 0.7113; 0.1573 0.9218 0.2205; 0.9924 0.5006 0.4767; 0.9932 0.6684 0.7197; 0.1591 0.9195 0.7125; 0.3287 0.1662 0.2187; 0.5043 0.4124 0.2189; 0.5063 0.2466 0.4639; 0.3349 0.4938 0.9636; 0.5058 0.7419 0.9620; 0.5042 0.9151 0.2200; 0.5084 0.7502 0.4720; 0.5071 0.9123 0.7146; 0.8330 0.2482 0.9682; 0.6718 0.1603 0.2258; 0.6715 0.9957 0.4656; 0.8337 0.2461 0.4689; 0.6702 0.1566 0.7113; 0.6709 0.4987 0.9581; 0.8405 0.9192 0.2252; 0.6720 0.4979 0.4775; 0.8374 0.7505 0.4643; 0.6758 0.6701 0.7107; 0.8368 0.9176 0.7091", "Sc": "0.1629 0.4113 0.2214; 0.9922 0.4940 0.9564; 0.1613 0.7537 0.9698; 0.1528 0.7498 0.4653; 0.3323 0.9951 0.9711; 0.5062 0.2488 0.9789; 0.3357 0.9982 0.4675; 0.3303 0.1696 0.7186; 0.5125 0.4136 0.7209; 0.3363 0.6665 0.2185; 0.3353 0.4908 0.4732; 0.3349 0.6679 0.7192; 0.6717 0.9965 0.9715; 0.8288 0.4106 0.2314; 0.8325 0.7542 0.9706; 0.6709 0.6649 0.2261", "Be": "0.9974 0.6932 0.2052; 0.8361 0.4500 0.6988", "N": "0.9981 0.0047 0.2335; 0.1597 0.2358 0.2339; 0.9938 0.1667 0.4874; 0.1487 0.4101 0.4804; 0.9976 0.0021 0.7270; 0.1489 0.2525 0.7271; 0.9963 0.1707 0.9741; 0.1712 0.4098 0.9752; 0.1508 0.7561 0.2250; 0.9848 0.6582 0.4912; 0.1521 0.9261 0.4772; 0.9930 0.4998 0.7191; 0.1547 0.7576 0.7263; 0.9964 0.6630 0.9696; 0.1519 0.9276 0.9830; 0.3354 0.9987 0.2276; 0.5034 0.2444 0.2346; 0.3319 0.1791 0.4736; 0.5154 0.4074 0.4784; 0.3342 0.9883 0.7258; 0.5159 0.2391 0.7278; 0.3213 0.1725 0.9848; 0.5051 0.4248 0.9811; 0.3421 0.4878 0.2272; 0.5036 0.7587 0.2359; 0.3423 0.6694 0.4778; 0.5142 0.9112 0.4812; 0.3224 0.4875 0.7299; 0.5156 0.7516 0.7252; 0.3432 0.6586 0.9748; 0.5029 0.8998 0.9807; 0.6684 0.9973 0.2369; 0.8351 0.2356 0.2361; 0.6705 0.1623 0.4784; 0.8341 0.4104 0.4840; 0.6709 0.9962 0.7217; 0.6807 0.1673 0.9854; 0.8201 0.4052 0.9739; 0.6584 0.4925 0.2401; 0.8498 0.7572 0.2344; 0.6720 0.6660 0.4818; 0.8363 0.9178 0.4762; 0.6869 0.5086 0.7212; 0.8333 0.7568 0.7219; 0.6616 0.6576 0.9753; 0.8477 0.9255 0.9848", "O": "0.9952 0.5090 0.2411; 0.8303 0.2254 0.7295"}}, "run_times": ["one route's r²SCAN+rVV10 relaxations and elastic bands in our DFT code, with starts and steps from PET-MAD (96 atoms): 1,181 s on 8 vCPUs (Intel Xeon).", "a search for paths with PET-MAD, and its r²SCAN+rVV10 saddles in our DFT code, 2 runs (96 atoms): 2,530 to 5,821 s each on 16 vCPUs (AMD EPYC, Intel Xeon).", "r²SCAN+rVV10 single points in our DFT code, with a search for lower electronic states and Bader charges (96 atoms): 1,736 s on 8 vCPUs (Intel Xeon).", "the phases, bands and saddle relaxed again in r²SCAN, in our DFT code, with steps from PET-MAD (96 atoms): 1,683 s on 8 vCPUs (Intel Xeon).", "r²SCAN single points in our DFT code, with a search for lower electronic states (96 atoms): 318 s on 8 vCPUs (AMD EPYC).", "the phases, bands and saddle relaxed again in PBEsol, in our DFT code, with steps from PET-MAD (96 atoms): 709 s on 8 vCPUs (Intel Xeon).", "PBEsol single points in our DFT code, with a search for lower electronic states (96 atoms): 182 s on 8 vCPUs (Intel Xeon).", "the phases, bands and saddle relaxed again in LDA, in our DFT code, with steps from PET-MAD (96 atoms): 639 s on 8 vCPUs (Intel Xeon).", "LDA single points in our DFT code, with a search for lower electronic states (96 atoms): 115 s on 8 vCPUs (Intel Xeon).", "HSE06 single points in our DFT code, with a search for lower electronic states (96 atoms): 37 s on one H100.", "r²SCAN+rVV10 single points in our DFT code, with a search for lower electronic states and Berry phases (96 atoms): 530 s on 8 vCPUs (AMD EPYC).", "r²SCAN single points in our DFT code, with a search for lower electronic states and Berry phases (96 atoms): 882 s on 8 vCPUs (Intel Xeon).", "PBEsol single points in our DFT code, with a search for lower electronic states and Berry phases (96 atoms): 188 s on 8 vCPUs (Intel Xeon).", "LDA single points in our DFT code, with a search for lower electronic states and Berry phases (96 atoms): 130 s on 8 vCPUs (Intel Xeon)."]}